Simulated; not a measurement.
{"formula": "Hg3VO2F6", "space_group": "C2/m", "property": "magnetic ground state among collinear orders", "method": {"name": "r²SCAN+U+rVV10 (U = 1 eV on V)", "program": "dft", "known_error": "On oxides and halides with a U in our tests, it told rightly whether a magnet has a net moment or is an antiferromagnet in 158 of 184, missed measured ordered moments by 0.3 μB on average, and gave an order to 10 of 11 that really have none. Its competing phases and elements may have used any of our builds. Put on one zero, their energies agreed within 0.13 meV per atom in nine of ten, but about one magnetic run in fifty ended in another state."}, "notes": ["The moments are spins alone, and a site's is that within a sphere whose radius is about 0.4 of its atom's shortest bond.", "The values with spin–orbit coupling rest on a further run, with no atom moved and the spins started along c. All the others leave it out.", "In our tests on five chlorides and bromides, the gap in r²SCAN with a U was up to 1.5 eV too narrow. We have tested no fluoride, whose gap may be several eV too narrow.", "A U can give moments to a compound with one d electron that really has none, as it does the metal SrVO₃, and VO₂, whose ions really pair."], "caution": "Some of these results are doubtful; see the notes after them.", "values": {"magnetic_order": "ferromagnetic", "kind_of_order_is_decided_in_this_method": false, "net_moment_μB_per_formula_unit": 1.0, "magnetisation_T": 0.064, "site_moments_μB": {"V": 0.79}, "with_spin_orbit": {"sizes_of_spin_moments_μB": {"V": 0.79}, "net_spin_moment_μB_per_formula_unit": 1.0}, "without_it_on_the_same_k_points": {"sizes_of_spin_moments_μB": {"V": 0.79}, "net_spin_moment_μB_per_formula_unit": 1.0}, "list_of_orders": [{"order": "spins opposed in all of the V–V pairs at 4.52 Å, none at 6.84 Å and all at 7.01 Å", "energy_meV_per_magnetic_atom": -0.3}, {"order": "spins opposed in all of the V–V pairs at 4.52 Å, all at 6.84 Å and half at 7.01 Å", "energy_meV_per_magnetic_atom": -0.2}, {"order": "spins opposed in all of the V–V pairs at 4.52 Å, none at 6.84 Å and none at 7.01 Å", "energy_meV_per_magnetic_atom": -0.2}, {"order": "parallel spins", "energy_meV_per_magnetic_atom": 0}]}, "structure": {"cell": {"a": 12.231, "b": 6.838, "c": 4.522, "beta": 106.14}, "sites": [["Hg", "2a", 0, 0, 0], ["Hg", "4e", 0.25, 0.25, 0], ["V", "2d", 0, 0.5, 0.5], ["O", "4i", 0.1696, 0, 0.0695], ["F", "4i", 0.4099, 0, 0.0948], ["F", "8j", 0.0926, 0.3023, 0.4285]], "relaxed_in": "r²SCAN+U+rVV10 (U = 1 eV on V)", "starting_structure": "a calculated one from the Alexandria database"}, "ground_state": {"method": "r²SCAN+U+rVV10", "program": "dft", "energy_above_hull_meV_per_atom": 25}, "notes_on_the_results": {"notes": ["By their coarse meshes of k-points, the list's energies can be several meV off.", "The lowest orders that were compared lie within 1 meV per magnetic atom of each other, so in this method the crystal would order only below about 10 K, if at all, unless other pairs of spins couple more strongly.", "The crystal lies 25 meV per atom above another structure of this formula, one from our own calculations in space group R-3m.", "The magnetic order is undecided, since the lowest states are too close to rank with confidence. One of them has opposed spins and no net moment, and the values are for another.", "No state is clearly lower than this one, of those found from 11 collinear starts. The list's distances and energies, per V, are from rougher runs with fewer k-points, on the structure relaxed from parallel spins. With the full k-points, and relaxed only where that promised a gain, the best other state lies 0.3 meV per V lower. That is so slight that parallel spins are shown by convention. In the rougher runs, an opposed order at −0.2 meV per V has a gap in r²SCAN+U+rVV10 that is 0.07 eV wider than parallel spins'. The list leaves out further states, from 0.0 up.", "The electrons with a U may settle in several states, and this is the lowest that a search found in this cell."]}}